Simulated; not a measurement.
{"formula": "WMoO6", "space_group": "P2_1/c", "property": "band gap", "method": {"name": "HSE06, without phonons or spin–orbit coupling, but for the values that name the coupling", "program": "dft", "known_error": "In our tests on 150 semiconductors to which it gave 1 to 4 eV, HSE06 missed the measured gap by 0.3 eV on average, and was up to about 1 eV too narrow in ionic ones."}, "notes": ["HSE06's band edges were sought on its k-mesh, at points where the ground state's bands lie at or near their edges, and where its own levels pointed to a narrower gap. So a place that symmetry doesn't fix is usually taken from those bands, and is only rough.", "The change that spin–orbit coupling makes to the gap is from HSE06 made self-consistent with it.", "Coordinates of k are in the reciprocal axes of the conventional cell."], "values": {"band_gap_eV": 1.66, "gap_type": "indirect, but nearly direct", "valence_top_at": "near k = (0, 0, 0.38)", "conduction_bottom_at": "Γ", "least_direct_gap_eV": 1.69, "least_direct_gap_at": "Γ", "band_gap_with_spin_orbit_eV": 1.61, "least_direct_gap_with_spin_orbit_eV": 1.63}, "structure": {"cell": {"a": 5.208, "b": 5.319, "c": 9.074, "beta": 125.02}, "sites": [["W", "2a", 0, 0, 0], ["Mo", "2d", 0.5, 0, 0.5], ["O", "4e", 0.1781, 0.2167, 0.4626], ["O", "4e", 0.2476, 0.7171, 0.4626], ["O", "4e", 0.3247, 0.0095, 0.2503]], "relaxed_in": "r²SCAN", "starting_structure": "a calculated one from the Materials Project"}, "ground_state": {"method": "r²SCAN", "program": "dft", "energy_above_hull_meV_per_atom": 75, "band_gap_eV": 0.93, "band_gap_with_spin_orbit_eV": 0.88, "magnetic_order": "none"}, "notes_on_the_results": {"notes": ["The remaining notes are on the crystal's structure and ground state.", "Another structure of this formula, one from our own calculations in space group Pmn2_1, lies 72 meV per atom below the crystal."]}, "run_times": {"this_property": ["HSE06 single point with band energies, 2 runs (16 atoms): 18 s (24 k-points, bands at 1 k-point) and 50 s (80 k-points, bands at 9 k-points) on 16 vCPUs (AMD EPYC).", "HSE06+SOC single point with band energies (16 atoms, 24 k-points, bands at 1 k-point): 2.0 min on 16 vCPUs (AMD EPYC).", "Together these used 51 vCPU-minutes."]}}